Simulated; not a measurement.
{"formula": "Li2O", "space_group": "P4_2/mnm", "property": "effective masses", "method": {"name": "r²SCAN without spin–orbit coupling or phonons, as the bare bands' conductivity masses, averaged over each edge's carriers at 300 K", "program": "The DFT code and BoltzTraP2 26.3.1", "known_error": "In our tests against HSE06 with spin–orbit coupling, r²SCAN's mean masses were 8% off for the electrons of 12 semiconductors and 13% off for the holes of nine, which were mostly too light."}, "notes": ["A carrier's mass is the harmonic mean over directions.", "The distance to the next band is the least at one k-point, among the states within 0.1 eV of the edge.", "The remaining notes are on the crystal's structure and ground state.", "The gap in r²SCAN is typically 20 to 30% too narrow, by our tests."], "structure": {"cell": {"a": 4.278, "c": 3.06}, "sites": [["Li", "4f", 0.3122, 0.3122, 0], ["O", "2a", 0, 0, 0]], "relaxed_in": "r²SCAN", "starting_structure": "a calculated one from the Open Quantum Materials Database"}, "values": {"electron_mass_mₑ": 0.6, "electron_masses_by_direction_mₑ": {"in the ab plane": 0.51, "along c": 0.94}, "electron_density_of_states_mass_mₑ": 0.85, "effective_density_of_conduction_states_at_300_K_per_cm3": 2e+19, "conduction_bottom_at": "Γ", "distance_to_the_next_conduction_band_eV": 0.01, "hole_mass_mₑ": 1.9, "hole_masses_by_direction_mₑ": {"in the ab plane": 5.0, "along c": 0.84}, "hole_density_of_states_mass_mₑ": 2.6, "effective_density_of_valence_states_at_300_K_per_cm3": 1.1e+20, "valence_top_at": "Γ", "distance_to_the_next_valence_band_eV": 0.38}, "ground_state": {"method": "r²SCAN", "program": "dft", "energy_above_hull_meV_per_atom": 73, "magnetic_order": "none"}, "notes_on_the_results": {"notes": ["The remaining notes are on the crystal's structure and ground state.", "The crystal lies 73 meV per atom above another structure of this formula, a measured one (COD 4121514) in space group Fm-3m."]}, "run_times": {"this_property": ["r²SCAN single point with band energies, 6 runs (6 atoms, 160 k-points): from 4 s (bands at 3 k-points) to 7 s (bands at 135 k-points) on 4 vCPUs (AMD EPYC), summing to 36 s.", "BoltzTraP2, band interpolation and Boltzmann transport (6 atoms, 6 bands, 345 irreducible k-points): 47 s on 4 vCPUs (AMD EPYC).", "Together these used 5.5 vCPU-minutes."]}}